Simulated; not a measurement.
{"material": "amorphous Nb₅₅Ga₄₅ oxide", "nominal_atomic_percent": {"Ga": 14.75, "Nb": 18.03, "O": 67.21}, "how_its_cells_were_made": "The learned potential PET-MAD-S 1.6 cooled 6 melts of about 98 atoms (starting temperature 3300 to 3900 K) at 73 to 87 K/ps, with its pressure corrected to DFT's, to 45% of their starting temperature, and then to 300 K in a few ps. VASP, in r²SCAN+rVV10 without spin, then relaxed each glass's atoms and volume at 0 K. Springs kept the hot anions from pairing. So fast a quench leaves more disorder than a real glass has, and the composition may really crystallise or unmix.", "cells": 6, "density": {"method": "The volume that VASP's r²SCAN+rVV10 gave after the learned potential's quench.", "known_error": "It was 4% from the measured density (root mean square) in 45 oxide glasses and dense films.", "g_per_cm3": 4.29}, "thermal_conductivity": {"method": "Calculated by the harmonic theory of Allen and Feldman, in r²SCAN+rVV10 without spin, by our plane-wave PAW DFT code. That relaxed each cell's atoms again at its volume, to 0.003 eV/Å, and found its force constants by perturbation theory, at 500 eV and Γ. They were interpolated to 4×4×4 wavevectors, with the long-ranged forces of the Born charges. A mode's diffusivity sums its couplings to the others by the heat flux, and we gave that sum's delta function a Gaussian's standard deviation of 1.1 meV, which is four spacings of the lower half of the modes. The modes have Bose–Einstein statistics, and the structure is frozen at every temperature. Anharmonicity, the long free paths of sound waves, any electrons' heat and a film's interfaces are left out.", "known_error": "It usually reads low, and it failed its check on films. For about 55 bulk oxide glasses at room temperature, it gave a median 0.8 of the measured value, and 0.65 to 1.1 for eight in ten. About a quarter of those were measured as diffusivities, which we multiplied by our own heat capacities. For 19 oxide and nitride films the median was 0.8 too, but that range was 0.5 to 1.6, and it predicted the changes between one laboratory's films no better than assuming none. In–Zn and In–Ga–Zn oxides read 0.45 to 0.75, and no oxide of Hf or Zr could be checked. Other temperatures are nearly unchecked, and the cold values can be much lower still, as Si₃N₄'s was at 100 K.", "numerical_tests": "In tests on three to fourteen oxide cells each, other k-points, a higher cutoff or HSE06 moved the value at 300 K by under 2%. Twice the atoms moved Al₂O₃'s by 2%, and SiO₂'s by −1 ± 8%. VASP's force constants, with our own sum, agreed within 3% in two cells.", "cautions": ["Some of these results are doubtful; see the notes after them."], "at_300_k_w_per_m_k": 0.687, "its_standard_error_over_the_cells": 0.03, "by_cell_at_300_k_w_per_m_k": {"1": 0.723, "2": 0.718, "3": 0.615, "4": 0.707, "5": 0.602, "6": 0.757}, "thermal_diffusivity_at_300_k_mm2_per_s": 0.329, "by_temperature_w_per_m_k": {"100 K": 0.371, "150 K": 0.493, "200 K": 0.578, "250 K": 0.64, "300 K": 0.687, "400 K": 0.749, "500 K": 0.785, "600 K": 0.808}, "notes_on_the_results": {"cautions": ["In cell 1, the Bragg reflections are near or over our limit for a glass, so there may be some crystalline order.", "In cells 1, 2 and 6, some interpolated modes away from Γ are imaginary, and are left out."]}}, "minimum_thermal_conductivity": {"method": "Cahill and Pohl's formula, for comparison, with the speeds of sound from Voigt's averages of VASP's r²SCAN+rVV10 elastic constants. For those a learned potential proposed how the ions follow a strain.", "known_error": "For about 75 oxides and nitrides, the value at 300 K was a median 1.0 times the measured one, and 0.7 to 1.6 for eight in ten. Such cells' Young's moduli average about a fifth under the measured ones, so the speeds are probably a tenth low.", "longitudinal_and_transverse_speeds_km_per_s": [4.51, 2.47], "at_300_k_w_per_m_k": 0.81, "at_high_temperature_w_per_m_k": 0.88}, "thermodynamics": {"method": "Our harmonic sums over the same r²SCAN+rVV10 modes of our DFT code, at constant volume.", "known_error": "They weren't checked against measurements. They leave out anharmonicity, expansion, the glass transition and the configurational entropy.", "heat_capacity_j_per_g_k": {"100 K": 0.205, "150 K": 0.305, "200 K": 0.383, "250 K": 0.441, "300 K": 0.486, "400 K": 0.545, "500 K": 0.579, "600 K": 0.601}, "vibrational_entropy_at_300_k_j_per_k_and_mole_of_atoms": 19.7, "zero_point_energy_mev_per_atom": 72.2}, "vibrations": {"method": "Our sums over the same harmonic r²SCAN+rVV10 modes and Allen–Feldman diffusivities of our DFT code, with the cells pooled. A participation ratio is 1 where all atoms share a mode's energy equally.", "known_error": "They weren't checked against measurements. In four cells of various glasses, VASP's wavenumbers agreed within about 5 cm⁻¹ (root mean square). So small a cell describes the lowest band poorly, and overstates a localised mode's participation ratio.", "columns": ["per cent of the modes", "their mean diffusivity in mm²/s", "per cent of the conductivity at 300 K", "their mean participation ratio at Γ", "per cent of the infrared intensity at Γ, by the Born charges of every cell"], "by_wavenumber_per_cm": {"0 to 50": [2.2, 0.847, 7.5, 0.3, 0.1], "50 to 100": [7.0, 0.537, 15.3, 0.36, 0.5], "100 to 150": [9.0, 0.424, 15.3, 0.41, 1.1], "150 to 200": [9.3, 0.37, 13.5, 0.43, 2.2], "200 to 250": [9.1, 0.338, 11.5, 0.44, 3.7], "250 to 300": [8.4, 0.284, 8.6, 0.43, 5.5], "300 to 350": [7.2, 0.254, 6.2, 0.4, 5.6], "350 to 400": [6.4, 0.203, 4.1, 0.34, 6.0], "400 to 450": [5.7, 0.171, 2.9, 0.27, 5.8], "450 to 500": [5.6, 0.162, 2.5, 0.23, 8.8], "500 to 550": [5.2, 0.182, 2.4, 0.2, 8.5], "550 to 600": [3.4, 0.213, 1.6, 0.18, 9.1], "600 to 650": [3.3, 0.27, 1.8, 0.16, 11.0], "650 to 700": [3.6, 0.273, 1.8, 0.19, 8.9], "700 to 750": [3.4, 0.266, 1.5, 0.22, 7.0], "750 to 800": [2.7, 0.319, 1.3, 0.21, 6.1], "800 to 850": [2.4, 0.31, 1.0, 0.18, 3.8], "850 to 900": [2.4, 0.293, 0.8, 0.17, 3.2], "900 to 950": [2.3, 0.221, 0.5, 0.1, 2.2], "950 to 1000": [1.4, 0.08, 0.1, 0.06, 1.0]}}, "dielectric_response": {"method": "Perturbation theory in r²SCAN+rVV10 by our DFT code, on a shifted 2×2×2 mesh, with the ions' part from the harmonic modes at Γ. One soft mode can dominate that part in a cell, so these are medians over every cell.", "known_error": "These weren't themselves checked against measurements. In 356 oxide cells both constants were a median 2% above those of a method in VASP, whose static constant erred by about 25% against measured oxides. That one was 1.6 to 1.8 times too high for five of nine films with much La or Zr, and only 0.4 to 0.6 of the four highest measured constants, those of Nb₂O₅, SrTa₂O₆, LaLuO₃ and a bismuth borate.", "electronic_dielectric_constant": 3.82, "static_dielectric_constant": 14.0, "mean_born_charges_e": {"Ga": 3.25, "Nb": 5.49, "O": -2.19}}, "run_times": ["r²SCAN+rVV10 relaxation, perturbation theory with a field and Allen–Feldman sums in our DFT code, 6 runs (97 to 98 atoms): 565 to 694 s each on 16 vCPUs (AMD EPYC)."]}